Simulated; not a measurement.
{"formula": "Hf2ON2", "space_group": "P1", "property": "point defect", "of": {"defect": "N on O's site", "site": ["O", "1a", 0.2181, 0.737, 0.2147]}, "method": {"name": "HSE06 supercell at one k-point, with the atoms held where r²SCAN left them after a search in PBEsol, and corrected for its size", "program": "VASP 6.6.1, with our DFT code for the band gap and the permittivities, and pydefect 0.10.1 for the correction"}, "notes": ["Only the nearest neighbours are listed, so longer bonds may be left out.", "The remaining notes are on the crystal's structure and ground state.", "The gap in r²SCAN is typically 20 to 30% too narrow, by our tests."], "caution": "Some of these results are doubtful; see the notes after them.", "structure": {"cell": {"a": 8.689, "b": 8.705, "c": 8.704, "alpha": 109.6, "beta": 109.45, "gamma": 109.24}, "sites": [["Hf", "1a", 0, 0, 0], ["Hf", "1a", 0.0036, 0.509, 0.5024], ["Hf", "1a", 0.0485, 0.2622, 0.7332], ["Hf", "1a", 0.2193, 0.4714, 0.1884], ["Hf", "1a", 0.2426, 0.21, 0.4716], ["Hf", "1a", 0.2614, 0.7278, 0.9696], ["Hf", "1a", 0.2842, 0.9717, 0.7633], ["Hf", "1a", 0.4716, 0.1842, 0.2251], ["Hf", "1a", 0.4976, 0.427, 0.9391], ["Hf", "1a", 0.5028, 0.9376, 0.4332], ["Hf", "1a", 0.5329, 0.755, 0.7152], ["Hf", "1a", 0.7135, 0.4679, 0.6879], ["Hf", "1a", 0.7543, 0.712, 0.4826], ["Hf", "1a", 0.7638, 0.2411, 0.983], ["Hf", "1a", 0.7929, 0.9817, 0.2628], ["Hf", "1a", 0.966, 0.6921, 0.2267], ["O", "1a", 0.2181, 0.737, 0.2147], ["O", "1a", 0.2675, 0.2728, 0.2509], ["O", "1a", 0.4764, 0.4942, 0.7071], ["O", "1a", 0.5198, 0.995, 0.7045], ["O", "1a", 0.7063, 0.6915, 0.2039], ["O", "1a", 0.7351, 0.9845, 0.0087], ["O", "1a", 0.7841, 0.9939, 0.5165], ["O", "1a", 0.9798, 0.4867, 0.7519], ["N", "1a", 0.0088, 0.2545, 0.4631], ["N", "1a", 0.023, 0.7732, 0.5079], ["N", "1a", 0.0232, 0.9498, 0.2317], ["N", "1a", 0.2067, 0.9504, 0.9643], ["N", "1a", 0.2442, 0.1803, 0.7019], ["N", "1a", 0.2885, 0.71, 0.7361], ["N", "1a", 0.2988, 0.4987, 0.9874], ["N", "1a", 0.4777, 0.6789, 0.4401], ["N", "1a", 0.4879, 0.1847, 0.4888], ["N", "1a", 0.5248, 0.9567, 0.2013], ["N", "1a", 0.5279, 0.2348, 0.0209], ["N", "1a", 0.7202, 0.4496, 0.4306], ["N", "1a", 0.7634, 0.4649, 0.9413], ["N", "1a", 0.7921, 0.7531, 0.7483], ["N", "1a", 0.9758, 0.2032, 0.9232], ["N", "1a", 0.9959, 0.4529, 0.2464]], "relaxed_in": "r²SCAN", "starting_structure": "a calculated one from the Materials Project"}, "values": {"host_band_gap_eV": 3.17, "stable_charges": null, "transition_levels": [{"charges": "0/-1", "above_valence_band_eV": null, "below_conduction_band_eV": null}]}, "ground_state": {"method": "r²SCAN", "program": "our DFT code", "energy_above_hull_meV_per_atom": 0, "magnetic_order": "none"}, "notes_on_the_results": {"notes": ["Charges from +1 to −1 were calculated, in a supercell of 80 atoms whose images lie 10.0 Å apart. There, at one mean-value k-point, away from Γ, VASP relaxed twelve defect structures with PBEsol, and then, with r²SCAN, the best at each charge that the defect held. A relaxation stops, often at its first step in the second functional, once it is predicted to gain under 4 meV more in the first or 8 meV in the second, and that gain is counted. One that runs out of steps may have up to 50 meV left. The size correction (after Kumagai and Oba) uses a static permittivity of 23 to 25 by axis. Of three sites it is on the one that is lowest at a charge of −1, by 0.07 and 0.09 eV in PBEsol. Its other charges were started only there, and on another site its levels may differ. Of the eight sites that O has, only three were calculated.", "VASP then ran HSE06 on two of the defect's structures and on the perfect cell, with the atoms held. Those are the states that were stable in r²SCAN or might become so, and the hybrid hasn't tested any other charge. The valence-band top is the perfect cell's highest level, moved by r²SCAN's step from its k-point to the true top, and the gap of 3.2 eV is HSE06's by our DFT code. These values leave out spin–orbit coupling, which hardly changes the ground state's gap.", "The study in r²SCAN has these doubts. A hole traps itself beside it by 0.22 eV, and in the perfect crystal by perhaps 0.23 eV, so the defect hardly binds it, and the energy and levels at a charge of 0 aren't counted. The hybrid ran only on its structures, so a level beside a charge of 0 isn't settled here either.", "As the Fermi level rises through the gap, the defect's charge seems to go from 0 to −1. (0/−1) isn't settled, and came out 0.19 eV above the valence-band top and 2.97 eV below the conduction-band bottom. No positive state was found to be stable in the gap (but no starting structure put a second hole into the first one's distortion).", "Counting from the valence-band top, the study from r²SCAN's energies, in the same gap, has (0/−1) at 0.22 eV. That study's energy at a charge of 0 isn't plain r²SCAN's, whose self-interaction tends to spread a carrier. The trapped hole's energy is taken from its orbital, as calculated in the same structure without that carrier. Not all of that study's levels are settled.", "At a charge of −1, it has 4 Hf at 2.10 to 2.18 Å, where O had 4 Hf at 2.14 to 2.27 Å. At a charge of 0, with one unpaired electron and 42% of the atoms' spin on one N, it has 4 Hf at 2.11 to 2.34 Å, where O had 4 Hf at 2.14 to 2.27 Å.", "HSE06 often makes so wide a gap too narrow, by a few tenths of an eV or, in the widest, by over 2 eV, so levels may lie further from one edge or both than is given, and one just inside the true gap may be missed.", "Another form of this crystal is 2 meV per atom lower, so this one may be unstable to a distortion that this supercell can't hold."], "on_the_method": {"known_error": "This sort of defect wasn't checked systematically, but donors' levels deeper than 0.1 eV were 0.3 eV from measured ones on average, and anion vacancies' 0.5 eV."}}, "run_times": {"this_property": ["Our DFT code, r²SCAN single point (40 atoms, 3×3×3 k-mesh): 23 s on 16 vCPUs (AMD EPYC).", "Our DFT code, HSE06 single point with band energies (40 atoms, 3×3×3 k-mesh, bands at 1 k-point): 13 min on 32 vCPUs (Intel Xeon).", "Our DFT code, r²SCAN single point with band energies (40 atoms, 48 k-points, bands at 4 k-points): 51 s on 16 vCPUs (AMD EPYC).", "Our DFT code, r²SCAN DFPT Γ-point phonons, permittivity and Born charges with their ground state (40 atoms, 3×3×3 k-mesh, further k-points of its own for the field's response): 11 min on 16 vCPUs (AMD EPYC).", "pydefect, finite-size charge corrections, 15 runs: 2 to 3 s each on 4 vCPUs, summing to 37 s.", "Its runs, timed or not, include those on the perfect crystal, and the semilocal search for the defect's structures."]}}